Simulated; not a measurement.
{"formula": "Ti3Co4Cu", "space_group": "R-3m", "property": "orbital make-up of the electronic states", "method": {"name": "r²SCAN, with Löwdin's projections of the states", "program": "our DFT code", "known_error": "In our tests on 61 crystals, our DFT code and VASP agreed within 0.05 eV on a centre and 1 point on a share nine times in ten, but another choice of orbitals often changes a share by 10 to 60% of itself, and typically moves a centre by 0.1 eV, or by 0.3 for an early metal's d and 0.7 for a metal's p."}, "notes": ["Our DFT code projects the states on free atoms' orbitals, made orthogonal by Löwdin's method, and our own script averages over energy, so counts and shares are approximate.", "A shell's centre is the mean energy of the middle 80% of its filled states, over all its element's atoms, and its marks are the means around their 10% and 90% points. Its count includes its share of the bonds, so a formally empty shell has one too.", "Energies are from the Fermi level, and states are counted down to −12 eV, or −17 for Ti 3d. A shell may have gaps between its marks, so its centre is a mean and needn't be a level. Weight in a distant band can pull a mark far out, and the centre too.", "Densities of states are of both spins, and are converged to about 5%, except beside narrow peaks and in dips. Those at the Fermi level are averaged over about 0.1 eV, so beside a steep edge they take in its tail.", "The rest of the states lies in shells that aren't named, such as most elements' outer s, or in no orbital, as between the atoms. Most metals' empty p shells aren't projected on, so their neighbours' counts and shares take in part of that weight.", "The remaining notes are on the crystal's structure and ground state.", "r²SCAN puts the magnetic metals Cr, Fe and Co too low in energy beside many of their compounds, so one that has been made can seem unstable, most of all where that element is among its competing phases.", "r²SCAN can give a metal moments that are too large, or that the real one lacks, and can choose the wrong order."], "caution": "The crystal's structure or ground state is in some doubt; see the notes after the results.", "structure": {"cell": {"a": 4.133, "c": 20.284}, "sites": [["Ti", "3a", 0, 0, 0], ["Ti", "6c", 0, 0, 0.243], ["Co", "6c", 0, 0, 0.121], ["Co", "6c", 0, 0, 0.3729], ["Cu", "3b", 0, 0, 0.5]], "relaxed_in": "r²SCAN", "starting_structure": "a calculated one from the Alexandria database"}, "values": {"filled_shells": {"Ti 3d": {"electrons_per_atom": 3.0, "centre_eV": -2.37, "lower_mark_eV": -4.3, "upper_mark_eV": -0.6}, "Co 3d": {"electrons_per_atom": 7.9, "centre_eV": -2.32, "lower_mark_eV": -3.9, "upper_mark_eV": -1.1}, "Cu 3d": {"electrons_per_atom": 9.7, "centre_eV": -3.03, "lower_mark_eV": -4.1, "upper_mark_eV": -1.3}}, "states_at_the_fermi_level_per_eV_per_atom": 0.43, "mean_states_per_eV_per_atom_in_ranges_from_the_fermi_level": {"−1.5 to 0 eV": 1.06, "−0.3 to 0 eV": 0.44, "0 to 0.3 eV": 0.44, "0 to 1.5 eV": 0.9}, "shares_at_the_fermi_level_percent": {"Ti 3d": 42, "Co 3d": 28, "Cu 3d": 4, "the rest": 27}, "states_at_the_fermi_level_per_eV_per_atom_of_its_element": {"Ti 3d": 0.47, "Co 3d": 0.24, "Cu 3d": 0.14}}, "ground_state": {"method": "r²SCAN", "program": "our DFT code", "energy_above_hull_meV_per_atom": 29, "magnetic_order": "antiferromagnetic"}, "notes_on_the_results": {"notes": ["Within 1.5 eV of the Fermi level the density of states, per eV and atom and averaged over about 0.1 eV, is highest (2.12) at −1.35 eV. Within 1.5 eV of the Fermi level it is lowest (0.43) at the Fermi level.", "The remaining notes are on the crystal's structure and ground state.", "In its magnetic order, a distortion strains the crystal by up to 2.6% and shifts atoms by up to 0.02 Å, which is averaged out in the structure that is given."]}, "run_times": {"this_property": ["Our DFT code, r²SCAN single point with density of states (16 atoms, 324 k-points, 1,600-point k-mesh for the density of states, spin-polarised): 2.5 min on 16 vCPUs (AMD EPYC)."]}}